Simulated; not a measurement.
{"formula": "NaNiIrO4", "space_group": "Imma", "property": "Bader charges", "method": {"name": "r²SCAN+U (U = 2.4 eV on Ni), with Bader's analysis of the density", "program": "our DFT code", "known_error": "In our tests on over 100 crystals, our DFT code's and VASP's mean charges of an element differed by 0.01 e in the median, and by about 0.3 e at most, in perchlorates, where our DFT code's match a calculation with all the electrons."}, "notes": ["A Bader charge is not an oxidation state: in a salt it's usually smaller, and in an alloy it also counts how the atoms share the space.", "Our own script averages the atoms' charges, and gives any maximum of the density on a bond between two like atoms of a non-metal or metalloid to those atoms.", "The values leave out spin–orbit coupling.", "The remaining notes are on the crystal's structure and ground state.", "The ground state's two gaps alone don't show whether spin–orbit coupling has inverted the bands.", "With spin–orbit coupling a gap in r²SCAN+U is usually too narrow, unless the bands are inverted, so it needn't be nearer the real one than the gap without.", "The magnetic orders were compared without spin–orbit coupling, which is strong on Ir, and can change which is lowest.", "r²SCAN+U can choose the wrong magnetic order, or give one to a crystal that really has none."], "caution": "The crystal's structure or ground state is in some doubt; see the notes after the results.", "values": {"mean_charges_e": {"Na": 0.88, "Ni": 1.34, "Ir": 1.98, "O": -1.05}, "mean_basin_volumes_Å3": {"Na": 8.6, "Ni": 9.3, "Ir": 12.2, "O": 13.3}}, "structure": {"cell": {"a": 6.151, "b": 6.295, "c": 8.632}, "sites": [["Na", "4e", 0, 0.25, 0.6374], ["Ni", "4c", 0.25, 0.25, 0.25], ["Ir", "4a", 0, 0, 0], ["O", "8h", 0, 0.0407, 0.2206], ["O", "8i", 0.2041, 0.25, 0.003]], "relaxed_in": "r²SCAN+U (U = 2.4 eV on Ni)", "starting_structure": "a calculated one from the Alexandria database"}, "ground_state": {"method": "r²SCAN+U", "program": "our DFT code", "energy_above_hull_meV_per_atom": 36, "magnetic_order": "ferrimagnetic"}, "notes_on_the_results": {"notes": ["The remaining notes are on the crystal's structure and ground state.", "The crystal has moments on Ir, which has no U, and in our tests on such compounds the gap in r²SCAN+U was typically a third of HSE06's."]}, "run_times": {"this_property": ["Our DFT code, r²SCAN+U single point with Bader charges (14 atoms, 6×6×6 k-mesh, spin-polarised): 25 s on 16 vCPUs (Intel Xeon)."]}}